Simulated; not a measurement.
{"formula": "PrLuSe3", "space_group": "Cmcm", "property": "relaxed structure and ground state", "method": {"name": "r²SCAN0", "program": "our DFT code", "in_general": "The crystal is relaxed with density functional theory in our DFT code, a plane-wave PAW code, using r²SCAN0, a hybrid of r²SCAN with a quarter of exact exchange, with spin. DFT starts from a learned potential's guess (PET-MAD or PET-OMat) where that lies near the starting structure, and from the starting structure too where the guess goes far. A few collinear magnetic orders are tried wherever a moment survives, and the relaxation keeps the starting symmetry unless such an order lowers it. All this is at 0 K, for perfectly ordered crystals, without zero-point energy, spin–orbit coupling, a Hubbard U or long-range dispersion forces. Here r²SCAN relaxes each crystal first and searches its magnetic orders. r²SCAN0 then relaxes it again on a coarser k-mesh, and its energy is corrected to the usual mesh by the change that r²SCAN shows between the two. In HSE06, where we tested it, that leaves an error of about 2 meV per atom in an insulator, and up to 20 in a metal. Where both functionals give a crystal no moments and a gap of over 0.15 eV, and r²SCAN shows that the coarser mesh displaces its structure, that is corrected in the same way.", "caveats": ["Holding 4f in the core can leave false steps in formation energy against La and Lu, which keep it in the valence. We haven't measured them in r²SCAN0. A frozen 4f shell overstates the lanthanides' contraction. In our r²SCAN tests against measured cells, insulators' volumes were typically 2% too large with Pr or Nd and 1 to 2% too small with Dy to Tm, against 0.5% too large with Y, La or Lu.", "Our PAW files hold the 4f electrons of Pr in the core, as those of a trivalent ion, so its 4f moments and levels are left out unless a method treats that shell by name."]}, "notes": ["Pr is calculated as trivalent, with its 4f electrons held in the core, so their moment and levels are left out. Its PAW file is pslibrary's, regenerated by Quantum ESPRESSO 7.5's atomic code with an added f projector that was set by agreement with VASP.", "Holding 4f in the core can leave false steps in formation energy against La and Lu, which keep it in the valence. We haven't measured them in r²SCAN0. A frozen 4f shell overstates the lanthanides' contraction. In our r²SCAN tests against measured cells, insulators' volumes were typically 2% too large with Pr or Nd and 1 to 2% too small with Dy to Tm, against 0.5% too large with Y, La or Lu."], "values": {"volume_Å3_per_atom": 26.33, "density_g_per_cm3": 6.97, "formation_energy_eV_per_atom": -2.325, "band_gap_eV": 2.02, "least_direct_gap_eV": 2.51, "magnetic_order_without_4f_moments": "none"}, "structure": {"cell": {"a": 4.037, "b": 13.119, "c": 9.943}, "sites": [["Pr", "4c", 0, 0.2522, 0.25], ["Lu", "4a", 0, 0, 0], ["Se", "4c", 0, 0.9146, 0.25], ["Se", "8f", 0, 0.3575, 0.5615]], "relaxed_in": "r²SCAN0", "starting_structure": "a measured one from the Crystallography Open Database", "before_relaxation": {"space_group": "Cmcm", "cell": {"a": 4.005, "b": 12.996, "c": 9.865}, "sites": [["Pr", "4c", 0, 0.2518, 0.25], ["Lu", "4a", 0, 0, 0], ["Se", "4c", 0, 0.9135, 0.25], ["Se", "8f", 0, 0.3562, 0.5623]]}}, "measured": ["Measured at 193 K: a = 4.005 Å, b = 12.996 Å and c = 9.865 Å (Jin et al., Inorganic Chemistry, 2007; COD 4338939). The relaxed volume is 2.6% larger. In the measured cell, the relaxed fractional coordinates put every atom within 0.02 Å of its measured place."], "notes_on_the_results": {"notes": ["Relaxed PrLuSe₃: space group Cmcm, 10 atoms in the primitive cell, 26.33 Å³ per atom, 6.97 g/cm³", "Neighbours: Pr has 8 Se (2 at 2.93, 4 at 3.11 and 2 at 3.39 Å). Lu has 6 Se (2 at 2.73 and 4 at 2.82 Å) [LuSe₆ octahedron, angles 86 to 94°]. Se1 has 2 Lu at 2.73 Å and 2 Pr at 2.93 Å. Se2 has 2 Lu at 2.82 Å (91° apart) and 3 Pr (2 at 3.11 and 1 at 3.39 Å).", "Formation energy: −2.325 eV per atom, from double hcp Pr (space group P6_3/mmc), hcp Lu (space group P6_3/mmc, ferromagnetic in the lowest state that our search found in r²SCAN0, unlike the real metal) and trigonal Se (space group P3_121).", "Magnetism: no moments. Pr's 4f moment is left out, since its 4f electrons are held in the core.", "r²SCAN had relaxed the crystal to 26.36 Å³ per atom.", "Band gap (r²SCAN0): 2.02 eV, indirect, from Γ to the zone-boundary point k = (0, 1, 0). The least direct gap is 2.51 eV, at a point near k = (0, 0.67, 0). On this structure r²SCAN's gap is 0.77 eV, and its least direct gap is 1.21 eV. Here k is in the reciprocal axes of the conventional cell."]}, "run_times": {"this_calculation": ["Our DFT code, r²SCAN single point, 5 runs (10 atoms): from 7 s (48 k-points) to 37 s (192 k-points) on 4 vCPUs, summing to 82 s.", "Our DFT code, r²SCAN relaxation (10 atoms, 80 k-points, 5 steps): 13 s on 4 vCPUs (AMD EPYC).", "Our DFT code, r²SCAN0 relaxation (10 atoms, 48 k-points, 4 steps): 3.2 min on 16 vCPUs (AMD EPYC).", "Our DFT code, r²SCAN single point with band energies (10 atoms, 96 k-points, bands at 99 k-points): 36 s on 16 vCPUs (AMD EPYC).", "Our DFT code, r²SCAN single point with band energies (10 atoms, 96 k-points, bands at 15 k-points): 9 s on 4 vCPUs (AMD EPYC).", "Our DFT code, r²SCAN0 single point (10 atoms, 81 k-points): 2.5 min on 16 vCPUs (AMD EPYC).", "Our DFT code, r²SCAN0 single point with band energies (10 atoms, 81 k-points, bands at 1 k-point): 2.7 min on 16 vCPUs (AMD EPYC).", "Together these used 2.5 vCPU-hours."]}}